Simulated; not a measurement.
{"formula": "Hf2ZrN4", "space_group": "Cmcm", "property": "Seebeck coefficient against doping and temperature", "of": {"carriers": "electrons"}, "method": {"name": "Boltzmann equation at a constant relaxation time, on HSE06's bands with spin–orbit coupling, as our own script fitted them to its levels and r²SCAN's", "program": "The DFT code and BoltzTraP2 26.3.1", "known_error": "In our tests on 16 doped crystals with gaps under 1 eV in r²SCAN, it missed 66 measured coefficients by 20 μV/K in the median, and nine in ten by under 70. Our checks add no k-points between the lines that a note describes, so a value can occasionally be off by several times what they show, above all where many bands cross near an edge, as in a supercell."}, "notes": ["Each mass is that of one parabolic band with as many electrons and the same conductivity or Seebeck coefficient. Those are of the electrons alone, and count the undoped crystal's own among them.", "The values without an axis are for grains of all orientations side by side.", "While one sign of carrier conducts, the coefficient depends on how the relaxation time changes with energy, and not on its length. The second set of values has scattering in proportion to the density of states, which in doped crystals missed measurements by more, nearly always falling short, and sometimes had the wrong sign.", "The highest power factor is sought among the dopings of 10¹⁷ to 10²¹ per cm³ that give the coefficient the carriers' own sign, and leave the Fermi level within 0.5 eV of the gap.", "Doping only moves the Fermi level in the static crystal's bands, which is crude at 10²¹ per cm³. Phonon drag and polarons are left out, and whether the crystal can be so doped or so heated isn't calculated."], "caution": "Some of these results are doubtful; see the notes after them.", "values": {"net_doping_per_cm3": [1e+18, 1e+19, 1e+20, 1e+21], "seebeck_coefficient_microvolt_per_K": {"300 K": [-454, -260, -95, -19], "600 K": [-535, -343, -157, -39], "900 K": [-272, -378, -199, -57]}, "seebeck_coefficient_with_scattering_by_density_of_states_microvolt_per_K": {"300 K": [-403, -214, -75, -11], "600 K": [-499, -306, -130, -23], "900 K": [-393, -350, -168, -35]}, "seebeck_coefficient_by_axis_microvolt_per_K": {"a": {"300 K": [-460, -266, -96, -19], "600 K": [-542, -346, -158, -38], "900 K": [-458, -387, -199, -57]}, "b": {"300 K": [-439, -246, -93, -22], "600 K": [-534, -341, -162, -44], "900 K": [-330, -387, -210, -63]}, "c": {"300 K": [-455, -261, -92, -18], "600 K": [-524, -339, -151, -35], "900 K": [-12, -352, -191, -52]}}, "conductivity_over_relaxation_time_1e18_per_ohm_m_s": {"300 K": [0.059, 0.58, 5.3, 44], "600 K": [0.054, 0.54, 5.1, 44], "900 K": [0.13, 0.53, 5.0, 44]}, "conductivity_over_relaxation_time_by_axis_1e18_per_ohm_m_s": {"a": {"300 K": [0.089, 0.88, 8.4, 69], "600 K": [0.085, 0.84, 8.2, 69], "900 K": [0.17, 0.83, 7.9, 68]}, "b": {"300 K": [0.041, 0.39, 3.2, 35], "600 K": [0.035, 0.34, 3.2, 35], "900 K": [0.076, 0.34, 3.2, 34]}, "c": {"300 K": [0.048, 0.47, 4.3, 30], "600 K": [0.044, 0.43, 4.1, 29], "900 K": [0.13, 0.42, 3.8, 29]}}, "undoped_seebeck_coefficient_microvolt_per_K": {"600 K": -185, "900 K": -124}, "undoped_seebeck_coefficient_with_scattering_by_density_of_states_microvolt_per_K": {"600 K": -451, "900 K": -331}, "undoped_seebeck_coefficient_by_axis_microvolt_per_K": {"a": {"600 K": -613, "900 K": -417}, "b": {"600 K": -302, "900 K": -202}, "c": {"600 K": 223, "900 K": 173}}, "undoped_conductivity_over_relaxation_time_1e18_per_ohm_m_s": {"600 K": 0.0059, "900 K": 0.11}, "undoped_conductivity_over_relaxation_time_by_axis_1e18_per_ohm_m_s": {"a": {"600 K": 0.0065, "900 K": 0.12}, "b": {"600 K": 0.0034, "900 K": 0.063}, "c": {"600 K": 0.0078, "900 K": 0.14}}, "undoped_carriers_of_each_sign_per_cm3": {"600 K": 7e+16, "900 K": 1.3e+18}, "fermi_level_above_the_conduction_band_bottom_eV": {"300 K": [-0.07, -0.01, 0.09, 0.5], "600 K": [-0.2, -0.08, 0.07, 0.49], "900 K": [-0.3, -0.16, 0.04, 0.48]}, "conductivity_mass_in_electron_masses": {"300 K": [0.48, 0.48, 0.53, 0.63], "600 K": [0.52, 0.52, 0.55, 0.64], "900 K": [0.55, 0.55, 0.56, 0.64]}, "seebeck_mass_in_electron_masses": {"300 K": [0.73, 0.74, 0.73, 0.65], "600 K": [0.72, 0.72, 0.7, 0.65], "900 K": [0.7, 0.7, 0.69, 0.65]}, "highest_power_factor_over_relaxation_time_1e10_W_per_m_K2_s": {"300 K": 5.3, "600 K": 13, "900 K": 21}, "doping_at_that_power_factor_per_cm3": {"300 K": 4e+19, "600 K": 1e+20, "900 K": 2e+20}, "seebeck_coefficient_at_that_power_factor_microvolt_per_K": {"300 K": -147, "600 K": -151, "900 K": -150}, "gap_of_these_bands_eV": 0.72}, "structure": {"cell": {"a": 3.105, "b": 10.362, "c": 10.425}, "sites": [["Hf", "8f", 0, 0.3684, 0.0726], ["Zr", "4c", 0, 0.1151, 0.25], ["N", "4a", 0, 0, 0], ["N", "4c", 0, 0.4726, 0.25], ["N", "8f", 0, 0.27, 0.6205]], "relaxed_in": "r²SCAN", "starting_structure": "a calculated one from the Open Quantum Materials Database"}, "ground_state": {"method": "r²SCAN", "program": "dft", "energy_above_hull_meV_per_atom": 0, "magnetic_order": "none"}, "notes_on_the_results": {"notes": ["The bands are r²SCAN's, corrected by a fit to HSE06's own levels at 41 k-points. Near the edges the fit misses a point that is left out of it by about 4 meV, on average.", "The bands have a gap of 0.72 eV, against a gap of 0.26 eV in r²SCAN with spin–orbit coupling. HSE06 was made self-consistent on a thin k-mesh, which can widen a narrow gap by about 0.05 eV.", "Within 0.3 eV of their bottom, the conduction bands have minima at a point near k = (0, 0.73, 0) (2 valleys). Here k is in the reciprocal axes of the conventional cell. Valleys with a barrier of under 15 meV between them count as one. Where two bands cross, the interpolation can make the crossing look like a valley.", "The sums count the calculated bands' states within 1.2 eV of the band edges, with BoltzTraP2's limit on the Fermi function's argument (fd._FD_XMAX) set to 60. For the second set, our script finds the mean squared velocity at each energy in bins of 0.005 meV, on up to eight randomly shifted k-meshes.", "BoltzTraP2 interpolated the bands from 712 k-points that symmetry leaves distinct, and misses further points near the edges by about 1 meV. The crystal's lattice planes lie up to 10.4 Å apart, so each k-point near a band edge was put on a line of 12 across the zone, at right angles to those planes. As a check, the sums were repeated with lines of half as many, and with a Fourier series that is smoother from one line to the next, each time with other random shifts. That changes the given tables of Seebeck coefficients and conductivities by 4% or less, with a coefficient's size taken as at least 86 μV/K and at most 500.", "The undoped crystal's own electrons and holes change the coefficient by 10 μV/K or more up to 10¹⁹ per cm³ at 900 K, and the second set's often at heavier doping and lower temperature too. Those values hang on the gap, and on giving electrons and holes the same relaxation time.", "The undoped values hang on the gap, and the coefficient above all on the assumption that electrons and holes have the same relaxation time. At 600 K they hold only for a perfect crystal, since a real one's defects can outnumber so few carriers. At 300 K so few carriers cross the gap that they aren't given.", "The remaining notes are on the crystal's structure and ground state.", "In r²SCAN, a gap as narrow as this crystal's is often half the real one, or less."]}, "run_times": {"this_property": ["r²SCAN+SOC single point with band energies, 11 runs (14 atoms, 180 k-points): from 18 s (bands at 11 k-points) to 2.1 min (bands at 84 k-points) on 16 vCPUs, summing to 11 min.", "Gaussian-process model of a hybrid's correction to the bands, 3 runs: 1 s each on 4 vCPUs (AMD EPYC), summing to 3 s.", "HSE06+SOC single point with band energies, 3 runs (14 atoms, 24 k-points, light settings): from 1.9 min to 3.1 min (both of those: bands at 9 k-points) on 16 vCPUs (AMD EPYC), summing to 7.0 min.", "BoltzTraP2, band interpolation and Boltzmann transport, 3 runs (14 atoms, 7 bands): from 8 s (605 irreducible k-points) to 13 s (712 irreducible k-points) on 4 vCPUs (AMD EPYC), summing to 30 s.", "BoltzTraP2, band interpolation and search for valleys (14 atoms, 7 bands, 299 irreducible k-points): 3 s on 4 vCPUs (AMD EPYC).", "Together these used 4.9 vCPU-hours."]}}